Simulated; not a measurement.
{"material": "amorphous SiO₂/largely crystalline HfO₂ with an oxide layer of 50% Lu and 50% Y", "family": "dipole layers between amorphous silica and largely crystalline hafnia", "design": {"dopant": "Lu", "codopant": "Y", "share": 50}, "added_cations_1e14_per_cm2": {"Lu": 3.63, "Y": 3.63}, "method": "Learned potentials made this structure. NEP89 quenched the two films, and PET-MAD relaxed them, and then, with every mass set to 25 u, melted the middle of the stack at 5000 K, held it at 3200 K for 4.5 ps, cooled it to 1400 K in 9 ps and then to 100 K, and relaxed it. r²SCAN at 500 eV (PAW, Γ point, dipole correction) then relaxed it for up to 12 steps, towards 0.12 eV/Å. Atoms tagged 0 stayed where the potentials put them, and those tagged 2 moved as one body. The undoped stacks' and crystalline oxides' values were calculated beforehand in the DFT code, with the same PAW files. A threshold shift is the vacuum step of a blank, which is the same stack with a layer of HfO₂, less this stack's.", "check_against_measurements": "This method missed its check: for six elements, differences between mean shifts were 0.32 V off, where 0.25 was allowed and predicting no change gives 0.44. That supports a large change's direction, and not its size. The other quantities are unchecked. No measured shift was compared for Lu. Measured with Y alone, in other stacks: −0.14 V for 0.1 nm of its oxide, and −0.22 V for 0.7 nm (Zheng et al., IEEE Transactions on Electron Devices, 2022).", "limits": "There is no silicon channel, gate metal or fixed charge, and the layer was put at the interface by hand. The potentials have no explicit long-range electrostatics. PET-MAD's energies favour large dipoles more than r²SCAN's do, so it probably exaggerates differences between layers. The slab's free faces can set its gap. The melt's height is fixed by an assumed volume for each oxide, which the added thickness mostly repeats.", "note": "This is one small glass. Its step scatters from glass to glass by 0.6 to 1.2 V, depending on the layer, so only the mean of many is a prediction. A state's shares are as the DFT code divides it among the atoms, and another division would give other shares.", "zero_of_the_shifts": "The blank only adds HfO₂ to HfO₂, which should shift nothing, yet its vacuum step lies 0.26 ± 0.05 V from that of the stack with no layer, for an unknown cause. So the zero of these shifts is unsure by about that much, and those from the blank were mostly more negative than the measured ones.", "threshold_shift_of_all_cells_V": {"mean": -0.373, "standard_error": 0.077, "cells": 128, "mean_from_the_stack_with_no_layer": -0.108}, "r2SCAN": {"vacuum_step_hafnia_less_silica_eV": -1.165, "slab_gap_eV": 4.236, "highest_filled_state_shares": {"O": 0.94, "Si": 0.02, "Hf": 0.02, "Y": 0.0, "Lu": 0.01}, "lowest_empty_state_shares": {"O": 0.43, "Si": 0.0, "Hf": 0.55, "Y": 0.01, "Lu": 0.01}, "threshold_shift_V": 0.189, "largest_force_left_eV_per_angstrom": 0.086, "dopants": {"Lu": {"effective_coordination_number": 5.23, "oxygen_bond_angstrom": 2.216, "share_of_its_oxygens_on_Si": 0.32, "share_of_its_oxygens_on_Hf": 0.77}, "Y": {"effective_coordination_number": 4.56, "oxygen_bond_angstrom": 2.246, "share_of_its_oxygens_on_Si": 0.61, "share_of_its_oxygens_on_Hf": 0.44}}, "Si_O_Si_bridges": 41, "oxygens_on_one_Si": 14, "O_O_bonds": 0}, "structure_from_the_learned_potentials": {"cell_angstrom": [10.5, 10.5, 29.0], "elements": "O O O O O O Si O Si Si Si O O O O O Si Si Si O O O O O O Si Si Si O O O Si O O O O Si O O O O Si O O O O Si Si O O Si Si O O Si O O O O O Si Si Si Si O O O Si O O O Si O O Hf O O Hf O Hf O O O Hf O Hf O O O O Hf O Hf Hf Hf Hf O O O O O O Hf O O O Hf O Hf O O O O Hf O O Hf Hf O O O Hf O O Hf O Hf O O O Hf Hf O O O Hf Hf O O O O Hf O O O Y Lu O O Lu O O O O Y O Y O Y O Lu O Lu O", "tags": "10111001101101000101001001100010000101111001000010001111001111100101010121112212222122111221211121121122211112112222121221122112211122122111222111111111111111111111", "positions_angstrom": [[7.966, 2.309, 10.023], [5.072, 6.774, 6.31], [2.926, 5.823, 10.736], [4.868, 7.165, 9.792], [7.381, 6.159, 9.876], [7.881, 7.636, 5.973], [1.552, 8.604, 6.315], [5.707, 10.066, 16.612], [4.081, 5.733, 9.633], [4.148, 9.952, 6.148], [7.856, 9.851, 10.922], [1.121, 6.909, 9.316], [2.979, 3.093, 6.217], [1.085, 2.363, 14.634], [3.766, 5.393, 8.04], [9.77, 1.144, 8.404], [4.413, 2.364, 6.449], [4.934, 9.169, 15.442], [8.202, 1.289, 8.808], [5.306, 4.814, 13.08], [1.189, 4.68, 7.799], [5.832, 3.13, 6.141], [1.388, 7.893, 11.604], [2.469, 7.542, 7.18], [9.342, 5.638, 5.252], [2.509, 6.75, 12.059], [1.635, 8.951, 15.278], [9.357, 4.074, 5.698], [6.7, 7.83, 8.164], [0.802, 9.751, 7.179], [9.456, 7.629, 10.489], [0.252, 5.694, 8.66], [4.373, 0.968, 5.6], [9.897, 6.681, 7.66], [2.63, 5.498, 5.717], [8.478, 5.65, 12.088], [3.447, 0.871, 8.602], [6.848, 0.493, 11.636], [0.648, 9.631, 9.665], [6.376, 3.01, 11.93], [5.103, 4.588, 10.185], [7.42, 2.819, 6.42], [1.883, 1.278, 8.418], [3.753, 3.107, 11.842], [0.444, 3.66, 5.61], [4.423, 2.023, 8.037], [1.805, 4.212, 6.342], [0.62, 0.262, 8.418], [6.76, 8.574, 10.863], [3.784, 10.035, 7.74], [9.432, 7.019, 6.119], [6.34, 7.835, 6.587], [3.3, 9.008, 15.47], [9.801, 5.072, 9.8], [6.454, 7.432, 9.676], [1.574, 1.564, 11.601], [8.34, 2.939, 5.012], [7.462, 1.465, 7.354], [6.157, 2.848, 18.239], [3.746, 0.755, 10.231], [5.111, 4.04, 11.7], [8.817, 6.104, 10.631], [3.158, 1.575, 11.6], [3.541, 6.37, 6.765], [8.438, 3.956, 7.096], [7.845, 10.296, 9.354], [2.795, 9.296, 5.442], [7.565, 1.987, 11.583], [5.598, 9.187, 6.022], [9.194, 10.032, 11.747], [0.24, 7.899, 5.576], [0.522, 8.097, 10.255], [7.659, 3.009, 21.969], [0.732, 10.151, 19.346], [2.351, 6.507, 19.764], [9.265, 8.169, 16.274], [7.658, 10.01, 21.97], [3.82, 1.255, 22.467], [8.596, 3.299, 17.935], [1.155, 6.504, 23.562], [7.703, 1.257, 23.927], [10.187, 6.506, 22.168], [10.186, 3.006, 22.17], [7.68, 3.072, 19.738], [2.45, 4.755, 23.938], [1.155, 3.004, 23.562], [3.391, 8.238, 20.299], [5.446, 5.065, 16.783], [8.523, 1.292, 20.27], [7.702, 4.757, 23.925], [6.41, 3.004, 23.556], [0.951, 7.422, 18.724], [9.072, 4.755, 22.454], [2.347, 3.065, 19.856], [7.145, 4.044, 16.629], [7.622, 9.949, 19.836], [0.009, 1.255, 23.982], [4.014, 1.674, 15.997], [5.421, 7.667, 15.907], [5.263, 1.254, 23.988], [8.73, 2.323, 12.649], [1.341, 7.354, 15.519], [1.156, 10.004, 23.562], [0.008, 4.756, 23.984], [2.409, 6.508, 21.981], [3.654, 2.964, 18.33], [9.82, 6.294, 15.857], [8.958, 4.619, 20.286], [4.947, 1.124, 17.777], [10.185, 10.004, 22.171], [8.926, 8.245, 20.342], [3.332, 1.312, 20.427], [4.933, 10.005, 22.175], [6.409, 6.504, 23.556], [2.45, 1.258, 23.939], [5.262, 8.254, 23.987], [4.815, 4.59, 18.622], [9.073, 1.255, 22.455], [1.027, 2.552, 18.446], [2.408, 3.009, 21.979], [7.66, 6.509, 21.969], [7.953, 6.517, 19.734], [1.238, 4.808, 19.93], [2.45, 8.257, 23.936], [3.822, 8.254, 22.465], [6.776, 7.946, 18.957], [1.315, 4.347, 14.505], [5.262, 4.754, 23.987], [7.702, 8.256, 23.924], [8.544, 9.857, 18.081], [2.588, 10.035, 19.838], [10.387, 8.967, 18.0], [0.008, 8.254, 23.984], [4.934, 3.005, 22.175], [3.225, 4.412, 15.201], [6.41, 10.004, 23.557], [9.073, 8.255, 22.454], [3.698, 4.736, 20.349], [8.935, 6.158, 17.98], [1.109, 9.748, 14.014], [4.934, 6.504, 22.173], [3.82, 4.754, 22.466], [2.408, 10.011, 21.98], [6.526, 4.967, 19.621], [9.979, 5.102, 14.202], [1.918, 1.521, 16.664], [10.349, 4.425, 18.411], [1.05, 9.845, 16.577], [3.732, 7.662, 12.58], [7.23, 8.407, 16.968], [3.887, 0.837, 12.838], [3.226, 0.174, 18.057], [5.611, 9.556, 14.062], [5.957, 0.312, 19.323], [0.116, 0.815, 12.925], [7.943, 5.503, 15.541], [4.599, 2.84, 14.303], [0.666, 4.901, 16.481], [4.815, 9.446, 12.166], [6.733, 3.038, 15.037], [7.976, 4.364, 13.544], [3.452, 6.095, 18.107], [3.689, 6.348, 15.989], [1.955, 5.647, 13.093]]}, "structure_after_r2SCAN": {"cell_angstrom": [10.5, 10.5, 29.0], "elements": "O O O O O O Si O Si Si Si O O O O O Si Si Si O O O O O O Si Si Si O O O Si O O O O Si O O O O Si O O O O Si Si O O Si Si O O Si O O O O O Si Si Si Si O O O Si O O O Si O O Hf O O Hf O Hf O O O Hf O Hf O O O O Hf O Hf Hf Hf Hf O O O O O O Hf O O O Hf O Hf O O O O Hf O O Hf Hf O O O Hf O O Hf O Hf O O O Hf Hf O O O Hf Hf O O O O Hf O O O Y Lu O O Lu O O O O Y O Y O Y O Lu O Lu O", "tags": "10111001101101000101001001100010000101111001000010001111001111100101010121112212222122111221211121121122211112112222121221122112211122122111222111111111111111111111", "positions_angstrom": [[7.924, 2.288, 10.024], [5.072, 6.774, 6.31], [2.832, 5.764, 10.714], [4.836, 7.117, 9.802], [7.346, 6.089, 9.794], [7.881, 7.636, 5.973], [1.552, 8.604, 6.315], [5.386, 9.722, 16.63], [4.025, 5.697, 9.648], [4.148, 9.952, 6.148], [7.779, 9.808, 10.882], [1.104, 6.922, 9.299], [2.979, 3.093, 6.217], [0.826, 2.2, 14.569], [3.766, 5.393, 8.04], [9.77, 1.144, 8.404], [4.413, 2.364, 6.449], [4.66, 8.89, 15.397], [8.202, 1.289, 8.808], [5.222, 4.704, 13.104], [1.189, 4.68, 7.799], [5.832, 3.13, 6.141], [1.298, 7.833, 11.611], [2.469, 7.542, 7.18], [9.342, 5.638, 5.252], [2.376, 6.647, 12.057], [1.363, 8.731, 15.264], [9.357, 4.074, 5.698], [6.7, 7.83, 8.164], [0.802, 9.751, 7.179], [9.402, 7.552, 10.481], [0.252, 5.694, 8.66], [4.373, 0.968, 5.6], [9.897, 6.681, 7.66], [2.63, 5.498, 5.717], [8.333, 5.52, 12.019], [3.447, 0.871, 8.602], [6.759, 0.433, 11.59], [0.601, 9.612, 9.661], [6.274, 2.935, 11.881], [5.013, 4.534, 10.214], [7.42, 2.819, 6.42], [1.883, 1.278, 8.418], [3.645, 3.012, 11.848], [0.444, 3.66, 5.61], [4.423, 2.023, 8.037], [1.805, 4.212, 6.342], [0.62, 0.262, 8.418], [6.715, 8.517, 10.83], [3.784, 10.035, 7.74], [9.432, 7.019, 6.119], [6.34, 7.835, 6.587], [3.03, 8.704, 15.469], [9.804, 5.037, 9.784], [6.426, 7.373, 9.653], [1.471, 1.476, 11.568], [8.34, 2.939, 5.012], [7.462, 1.465, 7.354], [5.757, 2.541, 18.169], [3.703, 0.713, 10.222], [4.996, 3.951, 11.716], [8.761, 6.023, 10.599], [3.052, 1.482, 11.58], [3.541, 6.37, 6.765], [8.438, 3.956, 7.096], [7.819, 10.288, 9.327], [2.795, 9.296, 5.442], [7.472, 1.923, 11.562], [5.598, 9.187, 6.022], [9.106, 9.951, 11.722], [0.24, 7.899, 5.576], [0.455, 8.074, 10.253], [7.19, 2.683, 21.916], [0.342, 9.888, 19.3], [1.964, 6.206, 19.687], [8.958, 7.943, 16.185], [7.189, 9.684, 21.916], [3.351, 0.929, 22.413], [8.204, 3.0, 17.881], [0.686, 6.178, 23.508], [7.233, 0.931, 23.873], [9.718, 6.18, 22.114], [9.717, 2.68, 22.116], [7.266, 2.752, 19.674], [1.98, 4.429, 23.884], [0.686, 2.678, 23.508], [2.976, 7.918, 20.252], [5.088, 4.763, 16.712], [8.101, 0.971, 20.22], [7.233, 4.43, 23.871], [5.94, 2.678, 23.503], [0.583, 7.151, 18.643], [8.603, 4.429, 22.4], [1.919, 2.759, 19.799], [6.809, 3.783, 16.572], [7.21, 9.633, 19.792], [-0.46, 0.928, 23.929], [3.725, 1.386, 15.93], [5.157, 7.368, 15.772], [4.794, 0.928, 23.934], [8.602, 2.253, 12.658], [1.028, 7.136, 15.473], [0.686, 9.678, 23.509], [-0.461, 4.43, 23.93], [1.94, 6.182, 21.927], [3.22, 2.633, 18.245], [9.538, 6.078, 15.805], [8.531, 4.297, 20.224], [4.592, 0.794, 17.731], [9.716, 9.678, 22.117], [8.487, 7.922, 20.305], [2.895, 1.004, 20.369], [4.464, 9.678, 22.121], [5.94, 6.177, 23.502], [1.981, 0.932, 23.885], [4.793, 7.927, 23.934], [4.402, 4.255, 18.541], [8.603, 0.929, 22.401], [0.608, 2.275, 18.374], [1.938, 2.683, 21.925], [7.191, 6.182, 21.916], [7.515, 6.206, 19.698], [0.827, 4.522, 19.852], [1.981, 7.931, 23.882], [3.352, 7.928, 22.411], [6.341, 7.612, 18.908], [1.033, 4.184, 14.431], [4.793, 4.428, 23.934], [7.232, 7.93, 23.87], [8.156, 9.518, 18.05], [2.193, 9.726, 19.775], [10.031, 8.718, 17.941], [-0.461, 7.927, 23.93], [4.464, 2.678, 22.121], [2.921, 4.172, 15.134], [5.94, 9.677, 23.503], [8.604, 7.928, 22.4], [3.282, 4.401, 20.272], [8.533, 5.923, 17.939], [0.931, 9.604, 14.009], [4.465, 6.178, 22.119], [3.351, 4.428, 22.412], [1.938, 9.684, 21.926], [6.101, 4.642, 19.556], [9.72, 4.994, 14.129], [1.616, 1.311, 16.62], [9.943, 4.147, 18.336], [0.738, 9.601, 16.551], [3.622, 7.522, 12.588], [6.923, 8.015, 16.93], [3.764, 0.72, 12.811], [2.856, -0.119, 18.003], [5.364, 9.374, 14.062], [5.548, 0.009, 19.308], [0.002, 0.711, 12.915], [7.647, 5.248, 15.519], [4.332, 2.62, 14.303], [0.347, 4.646, 16.422], [4.69, 9.299, 12.134], [6.458, 2.793, 14.97], [7.668, 4.267, 13.483], [3.091, 5.806, 18.042], [3.401, 6.103, 15.924], [1.775, 5.533, 13.056]]}, "run_times": ["melt and quench of 2 cells with the learned potential PET-MAD, 64 runs (164 atoms): 2,047 to 5,212 s each on 4 vCPUs (AMD EPYC, Intel Xeon).", "r²SCAN relaxation, 128 runs (164 atoms): 135 to 1,045 s each on 16 vCPUs (AMD EPYC, Intel Xeon).", "HSE06 single point, 4 runs (164 atoms): 810 to 1,024 s each on 16 vCPUs (Intel Xeon)."]}